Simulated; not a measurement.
{"formula": "LuBiO4", "space_group": "C2/c", "property": "surface energy and band edges", "of": {"face": "(0 2 1)", "termination": "half a plane of O, with half a plane of O at 1.23 Å and O at 1.39 Å beneath it as cut"}, "method": {"name": "r²SCAN on a slab, with HSE06 for the band edges that are marked so", "program": "dft", "known_error": "In our tests on ten faces, ionisation energies were on average 0.4 eV off in HSE06 and 0.8 in r²SCAN, and up to 1.1 and 1.7 too low (MgO), and seven faces' affinities 0.3 and 0.4 eV off on average, and up to 0.9 and 1.2; the surface energy is untested."}, "notes": ["The band edges are the crystal's own, and leave out the face's states in the gap.", "The cut isn't flat, but goes round some atoms.", "The cut breaks 12.5 Bi–O (2.09 to 2.36 Å) and 8.3 Lu–O (2.30 to 2.49 Å) bonds per nm², for the two new faces together.", "The slab is bare and stoichiometric. A learned potential (PET-OMat) chose its cut and starting positions, from which r²SCAN relaxed it, with its middle held. A reconstruction may have been missed."], "caution": "Some of these results are doubtful; see the notes after them.", "values": {"surface_energy_J_per_m2": 0.9, "ionisation_energy_eV": 6.59, "electron_affinity_eV": 5.6, "ionisation_energy_hse06_eV": 7.48, "electron_affinity_hse06_eV": 5.45, "gap_at_face_eV": 0.56, "filled_surface_states_above_valence_top_eV": 0.43, "tensile_surface_stress_averaged_over_directions_N_per_m": 1.6, "outer_atoms_move_out_from_slab_middle_A": {"O": -1.0}}, "structure": {"cell": {"a": 7.169, "b": 10.979, "c": 5.201, "beta": 131.8}, "sites": [["Lu", "4e", 0, 0.134, 0.25], ["Bi", "4e", 0, 0.6065, 0.25], ["O", "8f", 0.1824, 0.2807, 0.672], ["O", "8f", 0.248, 0.0279, 0.761]], "relaxed_in": "r²SCAN", "starting_structure": "a calculated one from the Open Quantum Materials Database", "slab": {"atoms": 72, "thickness_A": 19.0, "surface_cell": {"a": 6.72, "b": 7.17, "gamma": 91.0}}}, "ground_state": {"method": "r²SCAN", "program": "dft", "energy_above_hull_meV_per_atom": 0, "magnetic_order": "none"}, "notes_on_the_results": {"notes": ["Relaxing forms new O–O bonds of 1.42 Å.", "It moves O atoms by up to 2.3 Å, so the values are of a face that has rearranged, and may no longer end as it was cut.", "The values leave out spin–orbit coupling, which takes the crystal's gap from 0.99 to 0.99 eV, and can move both band edges.", "The remaining notes are on the crystal's structure and ground state.", "At its size, the gap in r²SCAN is typically 20 to 40% too narrow, by our tests, and can be under half the real one."]}, "run_times": {"this_property": ["The learned potential PET-OMat, first guess at the structure, which DFT may not use (12 atoms): 13 s on 4 vCPUs (AMD EPYC).", "The learned potential PET-OMat, screening and relaxations of candidate slabs, 3 runs (at most 128 atoms): from 45 s (1 face) to 7.6 min (13 faces) on 16 vCPUs (AMD EPYC), summing to 10 min.", "r²SCAN relaxation in a fixed cell, 7 runs (cell with vacuum): from 24 s (24 atoms, 25 k-points, 7 steps) to 1.7 min (72 atoms, 16 k-points, 8 steps) on 16 vCPUs (AMD EPYC), summing to 7.1 min.", "r²SCAN single point, 11 runs: from 16 s (24 atoms, 36 k-points, cell with vacuum) to 4.2 min (60 atoms, 99 k-points, cell with vacuum) on 16 vCPUs (AMD EPYC), summing to 13 min.", "r²SCAN single point, 4 runs: from 16 s (24 atoms, 12 k-points, cell with vacuum) to 31 s (12 atoms, 252 k-points) on 4 vCPUs (AMD EPYC), summing to 97 s.", "r²SCAN single point with band energies, 3 runs (cell with vacuum): from 52 s (36 atoms, 36 k-points, bands at 38 k-points) to 2.2 min (60 atoms, 99 k-points, bands at 29 k-points) on 16 vCPUs (AMD EPYC), summing to 4.8 min.", "r²SCAN single point with band energies, 2 runs (12 atoms, bands at 1 k-point): 9 s (112 k-points) and 12 s (128 k-points) on 4 vCPUs (AMD EPYC).", "HSE06 single point with band energies (12 atoms, 112 k-points, bands at 1 k-point): 32 s on 16 vCPUs (AMD EPYC).", "HSE06 single point, 3 runs (cell with vacuum): from 3.8 min (24 atoms, 12 k-points) to 51 min (36 atoms, 16 k-points) on 16 vCPUs (AMD EPYC), summing to 82 min.", "Together these used 31 vCPU-hours.", "These runs were for 4 cuts of its faces together."]}}